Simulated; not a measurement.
{"formula": "Mg2IrPt", "space_group": "Fm-3m", "property": "plasma frequency and Fermi velocity", "method": {"name": "r²SCAN", "program": "The DFT code and BoltzTraP2 26.3.1", "known_error": "In our tests on 28 metals, its plasma frequencies missed the measured ones by 13% in the median and were mostly too high, most of all in the magnets Fe and FeSn, at 1.7 and 2.6 times the measured."}, "notes": ["BoltzTraP2 interpolated the bands from 286 irreducible k-points. The sums over the Fermi surface are at 300 K, without spin–orbit coupling. The plasma frequency is Drude's, unscreened. All electrons are taken to have one mean free path λ, which isn't calculated. Correlations that make electrons heavier are left out."], "values": {"plasma_frequency_eV": 7.1, "rms_fermi_velocity_1e5_m_per_s": 9.73, "resistivity_times_mean_free_path_1e-16_ohm_m2": 9.8}, "structure": {"cell": {"a": 6.207}, "sites": [["Mg", "8c", 0.25, 0.25, 0.25], ["Ir", "4a", 0, 0, 0], ["Pt", "4b", 0.5, 0.5, 0.5]], "relaxed_in": "r²SCAN", "starting_structure": "a calculated one from the Alexandria database"}, "ground_state": {"method": "r²SCAN", "program": "dft", "energy_above_hull_meV_per_atom": 33, "magnetic_order": "none"}, "notes_on_the_results": {"notes": ["On their own k-mesh, these sums have 0.30 states per eV and atom at the Fermi level."]}, "run_times": {"this_property": ["r²SCAN single point with band energies, 5 runs (4 atoms, 9×9×9 k-mesh): from 4 s (bands at 56 k-points) to 10 s (bands at 320 k-points) on 4 vCPUs (AMD EPYC), summing to 34 s.", "BoltzTraP2, band interpolation and Boltzmann transport, 3 runs (4 atoms, 4 bands): from 7 s (56 irreducible k-points) to 12 s (286 irreducible k-points) on 4 vCPUs (AMD EPYC), summing to 28 s.", "Together these used 4.1 vCPU-minutes."]}}